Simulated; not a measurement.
{"formula": "Pb2CrCl6", "space_group": "P2_1/c", "property": "Bader charges", "method": {"name": "r²SCAN+U+rVV10 (U = 1 eV on Cr), with Bader's analysis of the density", "program": "our DFT code", "known_error": "In our tests on over 100 crystals, our DFT code's and VASP's mean charges of an element differed by 0.01 e in the median, and by about 0.3 e at most, in perchlorates, where our DFT code's match a calculation with all the electrons."}, "notes": ["A Bader charge is not an oxidation state: in a salt it's usually smaller, and in an alloy it also counts how the atoms share the space.", "Our own script averages the atoms' charges, and gives any maximum of the density on a bond between two like atoms of a non-metal or metalloid to those atoms.", "The values leave out spin–orbit coupling.", "The remaining notes are on the crystal's structure and ground state.", "In our tests on five chlorides and bromides, the gap in r²SCAN with a U was up to 1.5 eV too narrow.", "With spin–orbit coupling a gap in r²SCAN+U+rVV10 is usually too narrow, so it needn't be nearer the real one than the gap without.", "r²SCAN+U+rVV10 can choose the wrong magnetic order, or give one to a crystal that really has none."], "caution": "The crystal's structure or ground state is in some doubt; see the notes after the results.", "values": {"mean_charges_e": {"Pb": 1.36, "Cr": 1.39, "Cl": -0.69}, "mean_basin_volumes_Å3": {"Pb": 23.7, "Cr": 12.4, "Cl": 26.6}}, "structure": {"cell": {"a": 6.801, "b": 5.078, "c": 14.173, "beta": 116.27}, "sites": [["Pb", "4e", 0.3275, 0.1762, 0.8276], ["Cr", "2a", 0, 0, 0], ["Cl", "4e", 0.0831, 0.7481, 0.3767], ["Cl", "4e", 0.2806, 0.753, 0.1943], ["Cl", "4e", 0.3419, 0.2249, 0.0441]], "relaxed_in": "r²SCAN+U+rVV10 (U = 1 eV on Cr)", "starting_structure": "a calculated one from the Alexandria database"}, "ground_state": {"method": "r²SCAN+U+rVV10", "program": "our DFT code", "energy_above_hull_meV_per_atom": 33, "magnetic_order": "antiferromagnetic"}, "notes_on_the_results": {"notes": ["The remaining notes are on the crystal's structure and ground state.", "The crystal's relaxation moved far from the starting structure.", "The ground state's band edges weren't searched for again with spin–orbit coupling, so its gap with that may be too wide."]}, "run_times": {"this_property": ["Our DFT code, r²SCAN+U+rVV10 single point with Bader charges (36 atoms, 48 k-points, spin-polarised): 87 s on 16 vCPUs (Intel Xeon)."]}}